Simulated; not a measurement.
{"formula": "Sc5TiRh6", "space_group": "Cmmm", "property": "orbital make-up of the electronic states", "method": {"name": "r²SCAN, with Löwdin's projections of the states", "program": "our DFT code", "known_error": "In our tests on 61 crystals, our DFT code and VASP agreed within 0.05 eV on a centre and 1 point on a share nine times in ten, but another choice of orbitals often changes a share by 10 to 60% of itself, and typically moves a centre by 0.1 eV, or by 0.3 for an early metal's d and 0.7 for a metal's p."}, "notes": ["Our DFT code projects the states on free atoms' orbitals, made orthogonal by Löwdin's method, and our own script averages over energy, so counts and shares are approximate.", "A shell's centre is the mean energy of the middle 80% of its filled states, over all its element's atoms, and its marks are the means around their 10% and 90% points. Its count includes its share of the bonds, so a formally empty shell has one too.", "Energies are from the Fermi level, and states are counted down to −12 eV, or −17 for Sc 3d and Ti 3d. A shell may have gaps between its marks, so its centre is a mean and needn't be a level. Weight in a distant band can pull a mark far out, and the centre too.", "Densities of states are of both spins, and are converged to about 5%, except beside narrow peaks and in dips. Those at the Fermi level are averaged over about 0.1 eV, so beside a steep edge they take in its tail.", "The rest of the states lies in shells that aren't named, such as most elements' outer s, or in no orbital, as between the atoms. Most metals' empty p shells aren't projected on, so their neighbours' counts and shares take in part of that weight.", "The d shell of Sc is wide enough to take in part of the neighbours' states, so its weight in the filled states and at the Fermi level can be too high."], "structure": {"cell": {"a": 4.512, "b": 13.549, "c": 6.383}, "sites": [["Sc", "2a", 0, 0, 0], ["Sc", "4i", 0, 0.3334, 0], ["Sc", "4j", 0, 0.3332, 0.5], ["Ti", "2d", 0, 0, 0.5], ["Rh", "4l", 0, 0.5, 0.2605], ["Rh", "8n", 0, 0.1623, 0.2542]], "relaxed_in": "r²SCAN", "starting_structure": "a calculated one from the Alexandria database"}, "values": {"filled_shells": {"Sc 3d": {"electrons_per_atom": 1.8, "centre_eV": -2.92, "lower_mark_eV": -4.5, "upper_mark_eV": -0.9}, "Ti 3d": {"electrons_per_atom": 2.7, "centre_eV": -2.81, "lower_mark_eV": -4.5, "upper_mark_eV": -0.6}, "Rh 4d": {"electrons_per_atom": 8.4, "centre_eV": -3.18, "lower_mark_eV": -4.4, "upper_mark_eV": -1.9}}, "states_at_the_fermi_level_per_eV_per_atom": 0.51, "mean_states_per_eV_per_atom_in_ranges_from_the_fermi_level": {"−1.5 to 0 eV": 0.35, "−0.3 to 0 eV": 0.33, "0 to 0.3 eV": 0.79, "0 to 1.5 eV": 1.12}, "shares_at_the_fermi_level_percent": {"Rh 4d": 42, "Sc 3d": 27, "Ti 3d": 16, "the rest": 16}, "states_at_the_fermi_level_per_eV_per_atom_of_its_element": {"Sc 3d": 0.33, "Ti 3d": 0.99, "Rh 4d": 0.43}}, "ground_state": {"method": "r²SCAN", "program": "our DFT code", "energy_above_hull_meV_per_atom": 13, "magnetic_order": "none"}, "notes_on_the_results": {"notes": ["Within 1.5 eV of the Fermi level the density of states, per eV and atom and averaged over about 0.1 eV, is highest (1.63) at the upper end of that range. Within 1.5 eV of the Fermi level it is lowest (0.21) at −0.35 eV."]}, "run_times": {"this_property": ["Our DFT code, r²SCAN single point with density of states (12 atoms, 384 k-points, 2,475-point k-mesh for the density of states): 51 s on 16 vCPUs (AMD EPYC)."]}}